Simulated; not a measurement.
{"formula": "C12H16Cl4CuN2", "space_group": "C2/c", "property": "effective masses", "method": {"name": "r²SCAN+rVV10 without spin–orbit coupling or phonons, as the bare bands' conductivity masses, averaged over each edge's carriers at 300 K", "program": "The DFT code and BoltzTraP2 26.3.1"}, "notes": ["A carrier's mass is the harmonic mean over directions.", "The distance to the next band is the least at one k-point, among the states within 0.1 eV of the edge.", "The moments are held in their order, which a real crystal may have lost at 300 K. Another order, even of nearly the same energy, can halve or double a heavy mass.", "Values are capped at 50 mₑ. A heavier mass is only rough, and the interpolation's noise can make it far too light.", "Coordinates of k are in the reciprocal axes of the conventional cell.", "The remaining notes are on the crystal's structure and ground state.", "r²SCAN binds monovalent Cu in halides too weakly against divalent Cu and the metal, by 0.3 to 0.5 eV for each Cu atom in our tests against measurement. So it makes the real CuCl, CuBr and CuI unstable, and halides with less Cu too stable.", "Without a U, the gap in r²SCAN+rVV10 of a compound with moments on an open d shell can be several times too narrow.", "r²SCAN+rVV10 can choose the wrong magnetic order, or give one to a crystal that really has none."], "caution": "Some of these results are doubtful; see the notes after them.", "values": {"electron_mass_mₑ": "over 50", "electron_masses_by_direction_mₑ": {"at 8° from c": "over 50", "along b": "over 50", "at 8° from the normal to the bc plane": "over 50"}, "electron_density_of_states_mass_mₑ": 21, "effective_density_of_conduction_states_at_300_K_per_cm3": 2.4e+21, "conduction_bottom_at": "zone-boundary point k = (0.5, 0.5, −0.5)", "distance_to_the_next_conduction_band_of_its_spin_eV": 1.82, "hole_mass_mₑ": "over 50", "hole_masses_by_direction_mₑ": {"at 7° from a": "over 50", "at 7° from the normal to the ab plane": "over 50", "along b": "over 50"}, "hole_density_of_states_mass_mₑ": 18, "effective_density_of_valence_states_at_300_K_per_cm3": 1.9e+21, "valence_top_at": "zone-boundary point k = (1, 0, 0)", "distance_to_the_next_valence_band_of_its_spin_eV": 0.14}, "structure": {"cell": {"a": 17.907, "b": 8.324, "c": 12.635, "beta": 124.93}, "sites": [["N", "8f", 0.1821, 0.0189, 0.0451], ["H", "8f", 0.0296, 0.2362, 0.9803], ["H", "8f", 0.0306, 0.1344, 0.8581], ["H", "8f", 0.064, 0.3413, 0.8938], ["H", "8f", 0.1004, 0.491, 0.7049], ["H", "8f", 0.1318, 0.1938, 0.7201], ["H", "8f", 0.1332, 0.0629, 0.4839], ["H", "8f", 0.2154, 0.4091, 0.1087], ["H", "8f", 0.2278, 0.3292, 0.3684], ["Cu", "4e", 0, 0.2289, 0.25], ["C", "8f", 0.0658, 0.2244, 0.9341], ["C", "8f", 0.161, 0.1761, 0.0332], ["C", "8f", 0.1665, 0.4413, 0.7782], ["C", "8f", 0.1845, 0.2773, 0.7869], ["C", "8f", 0.2299, 0.2815, 0.118], ["C", "8f", 0.2354, 0.4579, 0.366], ["Cl", "8f", 0.0849, 0.325, 0.452], ["Cl", "8f", 0.1109, 0.1112, 0.2457]], "relaxed_in": "r²SCAN+rVV10", "starting_structure": "a measured one from the Crystallography Open Database"}, "ground_state": {"method": "r²SCAN+rVV10", "program": "dft", "energy_above_hull_meV_per_atom": 139, "magnetic_order": "antiferromagnetic", "kind_of_order_is_decided_in_this_method": false}, "notes_on_the_results": {"notes": ["The conduction band comes within 0.02 eV of its bottom at the zone-boundary point k = (1, 0, 0) too.", "Electrons, whose edge lies at the zone-boundary point k = (0.5, 0.5, −0.5): 5500 mₑ at 8° from c, 10000 along b and 19000 at 8° from the normal to the bc plane, with a harmonic mean of 9100. Their band comes within 0.02 eV of that edge at the zone-boundary point k = (1, 0, 0), where the gap counts as direct. Their density-of-states mass, with all bands and valleys, is 21.2 mₑ. At the edge's own wavevector, the next band of its spin lies 1.83 eV higher. Among the states within 0.1 eV of the edge, that vertical distance falls to about 1.82 eV.", "Holes, whose edge lies at the zone-boundary point k = (1, 0, 0): 380 mₑ at 7° from a, 1500 at 7° from the normal to the ab plane and 1800 along b, with a harmonic mean of 770. Their density-of-states mass, with all bands and valleys, is 18.1 mₑ. At the edge's own wavevector, the next band of its spin lies 0.15 eV lower. Among the states within 0.1 eV of the edge, that vertical distance falls to about 0.14 eV.", "HSE06 puts the conduction bottom at zone-boundary point k = (0, 0, 0.5), so the electrons' masses may differ from these.", "HSE06 puts the valence top at zone-boundary point k = (0, 0, 0.5), so the holes' masses may differ from these.", "The gap of these bands, 1.16 eV, is well under HSE06's, 3.00, but HSE06 can overstate the gaps of such compounds, so either may be the nearer.", "The remaining notes are on the crystal's structure and ground state.", "The magnetic order is undecided, since the lowest states are too close to rank with confidence. The spins lie 7.4 Å or more apart and hardly couple, so they would be paramagnetic at all but the lowest temperatures.", "The gap depends on the order: in r²SCAN+rVV10 and on the same k-points, another state, with a net moment of 1.0 μB per formula unit, has a gap that is 0.05 eV narrower."], "on_the_method": {"known_error": "We have no test on magnets or on crystals of molecules or on bands as narrow as its electrons' and holes', whose masses depend strongly on the functional, and whose real carriers often hop as small polarons."}}, "run_times": {"this_property": ["r²SCAN+rVV10 single point with band energies, 5 runs (70 atoms, 60 k-points, spin-polarised): from 2.2 min (bands at 1 k-point) to 19 min (bands at 320 k-points) on 16 vCPUs (Intel Xeon), summing to 43 min.", "BoltzTraP2, band interpolation and Boltzmann transport (70 atoms, 14 bands, 23 irreducible k-points): 4 s on 4 vCPUs (AMD EPYC).", "Together these used 11 vCPU-hours."]}}